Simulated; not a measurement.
{"formula": "Tb11Pd4In9", "space_group": "Cmmm", "property": "electric field gradients and quadrupole couplings", "method": {"name": "r²SCAN", "program": "our DFT code", "known_error": "In our tests on 74 crystals, none a known magnet or with a U, 83 quadrupole couplings lay typically 10% from the measured ones, but small ones can be far off, and in four salts with nearly degenerate d orbitals Fe's Mössbauer splittings were mostly 1.6 to 3 times too large."}, "notes": ["The gradients are for atoms at rest. Vzz is the tensor's principal value of largest size. A coupling is the size of eQVzz/h, for the isotope's tabulated quadrupole moment Q (Stone, IAEA, INDC(NDS)-0833, 2021). A site's number counts its element's sites in the structure's order.", "Spin–orbit coupling is left out, which can move the gradients at and beside In. In our tests it moved some heavy elements' by next to nothing, and Bi's in Bi₂Se₃ by over half.", "The gradient at Pd is what is left of large parts that cancel. In our repeats of gradients over 0.3 × 10²¹ V/m² that passed our other checks, our DFT code's and VASP's sizes differed by over a quarter at 3 of 36 sites of Pd and 12 of 55 of Pt.", "The gradients are those of the magnetic state, whose order, uneven filling of the orbitals or slight distortion can give a site a gradient or an asymmetry that the structure's symmetry forbids. Where it makes a site's atoms differ, the largest is given. An NQR line leaves out the hyperfine field of that order, which would split it.", "In our tests on five metals of lanthanides with 4f in the core, each relaxed in both codes, our DFT code's and VASP's gradients at atoms other than the lanthanide and Pt differed by up to a quarter, and small ones and their asymmetries by more.", "Any hyperfine field from the 4f moments of Tb is left out.", "The remaining notes are on the crystal's structure and ground state.", "Tb is calculated as trivalent, with its 4f electrons held in the core, so their moment and levels are left out. Its PAW file is pslibrary's, regenerated with an added f projector that was set by agreement with VASP."], "caution": "Some of these results are doubtful; see the notes after them.", "structure": {"cell": {"a": 14.605, "b": 21.963, "c": 3.679}, "sites": [["Tb", "2a", 0, 0, 0], ["Tb", "4g", 0.3087, 0, 0], ["Tb", "4i", 0, 0.1607, 0], ["Tb", "4i", 0, 0.3725, 0], ["Tb", "8p", 0.2431, 0.171, 0], ["Pd", "8q", 0.1526, 0.3988, 0.5], ["In", "2c", 0.5, 0, 0.5], ["In", "8q", 0.1042, 0.2629, 0.5], ["In", "8q", 0.1453, 0.0711, 0.5]], "relaxed_in": "r²SCAN", "starting_structure": "a calculated one from the Materials Project"}, "values": {"sites": {"Tb1": {"Vzz_1e21_V_per_m2": null}, "Tb2": {"Vzz_1e21_V_per_m2": null}, "Tb3": {"Vzz_1e21_V_per_m2": null}, "Tb4": {"Vzz_1e21_V_per_m2": null}, "Tb5": {"Vzz_1e21_V_per_m2": null}, "Pd": {"Vzz_1e21_V_per_m2": 12.8, "asymmetry": 0.51, "isotope": "105Pd", "quadrupole_coupling_size_MHz": 204, "highest_NQR_line_MHz": 58.4}, "In1": {"Vzz_1e21_V_per_m2": 7.42, "asymmetry": 0.03, "Vzz_axis": "along c", "isotope": "115In", "quadrupole_coupling_size_MHz": 139, "highest_NQR_line_MHz": 23.1}, "In2": {"Vzz_1e21_V_per_m2": 7.04, "asymmetry": 0.82, "Vzz_axis": "along c", "isotope": "115In", "quadrupole_coupling_size_MHz": 131, "highest_NQR_line_MHz": 20.6}, "In3": {"Vzz_1e21_V_per_m2": -7.43, "asymmetry": 0.58, "Vzz_axis": "towards a neighbouring Pd", "isotope": "115In", "quadrupole_coupling_size_MHz": 139, "highest_NQR_line_MHz": 22.5}}}, "ground_state": {"method": "r²SCAN", "program": "our DFT code", "energy_above_hull_meV_per_atom": 0, "magnetic_order_without_4f_moments": "ferromagnetic", "kind_of_order_is_decided_in_this_method": false}, "notes_on_the_results": {"notes": ["In 10²¹ V/m², Vzz comes out as −7.52 (asymmetry 0.86) at Tb1, +10.4 (asymmetry 0.49) at Tb2, +2.03 (asymmetry 0.46) at Tb3, +10.9 (asymmetry 0.42) at Tb4 and +5.47 (asymmetry 0.16) at Tb5. That isn't given as a value, since the 4f electrons are frozen as a round shell, which leaves out their own gradient.", "By Löwdin's projections, In1's p orbital along the axis of Vzz holds 0.71 electrons, and the two across it 0.89 each on average; In2's p orbital along the axis of Vzz holds 0.73 electrons, and the two across it 0.84 each on average; In3's p orbital along the axis of Vzz holds 0.87 electrons, and the two across it 0.76 each on average. These counts move charge from anions to cations, so they compare only between sites with like neighbours, and to about 0.03 electron. In our tests an imbalance of under 0.2 electron followed the gradient poorly.", "At Pd, a coarser mesh of k-points may change the gradient by up to a quarter, or by 0.04 × 10²¹ V/m² where it is small.", "Where the asymmetry is near 1, Vzz's sign and axis say little.", "The remaining notes are on the crystal's structure and ground state.", "The magnetic order is undecided, since the lowest states are too close to rank with confidence. DFT often gives a metal weak moments, outside its 4f shells, that the real one lacks, so this one's may not be real. In the real crystal, ordered 4f spins can induce such weak moments, and set their order."]}, "run_times": {"this_property": ["Our DFT code, r²SCAN single point with electric field gradients, 2 runs (24 atoms, spin-polarised): 2.0 min (168 k-points) and 3.7 min (288 k-points) on 16 vCPUs (AMD EPYC).", "Our DFT code, r²SCAN single point (24 atoms, 168 k-points, spin-polarised): 2.1 min on 16 vCPUs (AMD EPYC).", "Together these used 2.1 vCPU-hours."]}}